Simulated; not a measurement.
{"formula": "Hf2Ru6B", "space_group": "Fm-3m", "property": "relaxed structure and formation energy", "method": {"name": "r²SCAN", "program": "dft", "known_error": "On alloys and other crystals with few anions or none in our tests, it missed measured formation enthalpies by 0.05 eV per atom and volumes by 1.5% on average. Its competing phases and elements may have used any of our builds. Put on one zero, their energies agreed within 0.13 meV per atom in nine of ten, but about one magnetic run in fifty ended in another state."}, "notes": ["A learned potential took the relaxation's first steps, and DFT finished it. No distortion of lower symmetry was looked for, except any that an order of spins or orbitals brings, so the crystal may be unstable against one.", "The values with spin–orbit coupling rest on a further run, with no atom moved. All the others leave it out.", "The hull is built from a list of measured and predicted phases of these elements, in the same method. Most of those were relaxed by a learned potential and then loosely by DFT, which in a few left the potential's cell as it was.", "In our tests the cohesive energies of 22 transition metals missed by 0.4 eV per atom on average, and a compound carries its elements' errors in proportion.", "The states at the Fermi level are averaged over about 0.1 eV.", "The formation energy is relative to hcp Hf, hcp Ru and α-rhombohedral B.", "Our list of phases has no other structure of this formula, so none was compared."], "values": {"formation_energy_eV_per_atom": -0.415, "energy_above_hull_meV_per_atom": 87, "cohesive_energy_eV_per_atom": 6.71, "band_gap_eV": 0.0, "states_at_fermi_level_per_eV_per_atom": 1.08, "unenhanced_sommerfeld_coefficient_mJ_per_K2_per_mol_of_atoms": 2.54, "density_g_per_cm3": 12.64, "volume_Å3_per_atom": 14.22, "magnetic_order": "none", "formation_energy_with_spin_orbit_eV_per_atom": -0.417, "band_gap_with_spin_orbit_eV": 0.0, "states_at_fermi_level_with_spin_orbit_per_eV_per_atom": 1.15, "dimensions_of_bonding": 3, "is_polar": false, "nearest_neighbours_Å": {"Ru–B": 2.09, "Hf–Ru": 2.83}, "neighbours": {"Hf": "12 Ru at 2.83 Å [cuboctahedron]", "Ru": "1 B at 2.09 Å, 8 Ru (4 at 2.70 and 4 at 2.96 Å) and 4 Hf at 2.83 Å", "B": "6 Ru at 2.09 Å [BRu₆ octahedron]"}, "shortest_distances_of_other_pairs_Å": {"Hf–Hf": 4.0}, "lowest_mixture_of_other_formulas": [{"formula": "Hf3Ru5B2", "space_group": "P4/mbm", "share_of_atoms": 0.556, "formation_energy_eV_per_atom": -0.73, "structure_is_by_analogy": true}, {"formula": "Ru", "share_of_atoms": 0.333}, {"formula": "HfRu", "space_group": "Pm-3m", "share_of_atoms": 0.111, "formation_energy_eV_per_atom": -0.864, "structure_is_from": "the Materials Project"}], "energy_above_that_mixture_meV_per_atom": 87}, "structure": {"cell": {"a": 8}, "sites": [["Hf", "8c", 0.25, 0.25, 0.25], ["Ru", "24e", 0.2612, 0, 0], ["B", "4a", 0, 0, 0]], "relaxed_in": "r²SCAN", "before_relaxation": {"source": "a calculated one from the Alexandria database", "space_group": "Fm-3m", "cell": {"a": 8.06}, "sites": [["Hf", "8c", 0.25, 0.25, 0.25], ["Ru", "24e", 0.2609, 0, 0], ["B", "4a", 0, 0, 0]]}}, "notes_on_the_results": {"notes": ["No lower state came from starting with parallel or opposed spins."]}, "run_times": {"relaxation_and_ground_state": ["The learned potential PET-MAD, first guess at the structure, which DFT may not use (9 atoms): 10 s on 4 vCPUs (Intel Xeon).", "r²SCAN single point, 13 runs (9 atoms): from 7 s (8×8×8 k-mesh, light settings) to 35 s (7×7×7 k-mesh, spin-polarised, light settings) on 4 vCPUs (Intel Xeon), summing to 3.0 min.", "r²SCAN single point, 5 runs (18 atoms, spin-polarised, light settings): from 9 s to 22 s (both of those: 256 k-points) on 16 vCPUs, summing to 70 s.", "r²SCAN relaxation (9 atoms, 7×7×7 k-mesh, 5 steps): 13 s on 4 vCPUs (Intel Xeon).", "r²SCAN single point with band energies (9 atoms, 7×7×7 k-mesh, bands at 72 k-points): 16 s on 4 vCPUs (Intel Xeon).", "r²SCAN single point with density of states (9 atoms, 5×5×5 k-mesh, 10×10×10 k-mesh for the density of states): 11 s on 4 vCPUs (Intel Xeon).", "r²SCAN+SOC single point with density of states (9 atoms, 5×5×5 k-mesh, 10×10×10 k-mesh for the density of states): 20 s on 16 vCPUs (Intel Xeon).", "Together these used 39 vCPU-minutes."]}}